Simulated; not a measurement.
{"material": "amorphous SiO₂/largely crystalline HfO₂ with an oxide layer of Rb", "family": "dipole layers between amorphous silica and largely crystalline hafnia", "design": {"dopant": "Rb", "codopant": null, "share": 50}, "added_cations_1e14_per_cm2": {"Rb": 7.26}, "method": "Learned potentials made this structure. NEP89 quenched the two films, and PET-MAD relaxed them, and then, with every mass set to 25 u, melted the middle of the stack at 5000 K, held it at 3200 K for 4.5 ps, cooled it to 1400 K in 9 ps and then to 100 K, and relaxed it. r²SCAN at 500 eV (PAW, Γ point, dipole correction) then relaxed it for up to 12 steps, towards 0.12 eV/Å. Atoms tagged 0 stayed where the potentials put them, and those tagged 2 moved as one body. The undoped stacks' and crystalline oxides' values were calculated beforehand in the DFT code, with the same PAW files. A threshold shift is the vacuum step of a blank, which is the same stack with a layer of HfO₂, less this stack's.", "check_against_measurements": "This method missed its check: for six elements, differences between mean shifts were 0.32 V off, where 0.25 was allowed and predicting no change gives 0.44. That supports a large change's direction, and not its size. The other quantities are unchecked. No measured shift was compared for Rb.", "limits": "There is no silicon channel, gate metal or fixed charge, and the layer was put at the interface by hand. The potentials have no explicit long-range electrostatics. PET-MAD's energies favour large dipoles more than r²SCAN's do, so it probably exaggerates differences between layers. The slab's free faces can set its gap. The melt's height is fixed by an assumed volume for each oxide, which the added thickness mostly repeats.", "note": "This is one small glass. Its step scatters from glass to glass by 0.6 to 1.2 V, depending on the layer, so only the mean of many is a prediction. A state's shares are as the DFT code divides it among the atoms, and another division would give other shares.", "zero_of_the_shifts": "The blank only adds HfO₂ to HfO₂, which should shift nothing, yet its vacuum step lies 0.26 ± 0.05 V from that of the stack with no layer, for an unknown cause. So the zero of these shifts is unsure by about that much, and those from the blank were mostly more negative than the measured ones.", "threshold_shift_of_all_cells_V": {"mean": -2.166, "standard_error": 0.126, "cells": 112, "mean_from_the_stack_with_no_layer": -1.906}, "r2SCAN": {"vacuum_step_hafnia_less_silica_eV": 1.071, "slab_gap_eV": 2.878, "highest_filled_state_shares": {"O": 0.96, "Si": 0.0, "Hf": 0.04, "Rb": 0.0}, "lowest_empty_state_shares": {"O": 0.66, "Si": 0.26, "Hf": 0.0, "Rb": 0.07}, "threshold_shift_V": -2.9, "largest_force_left_eV_per_angstrom": 0.049, "dopants": {"Rb": {"effective_coordination_number": 5.73, "oxygen_bond_angstrom": 2.938, "share_of_its_oxygens_on_Si": 0.56, "share_of_its_oxygens_on_Hf": 0.62}}, "Si_O_Si_bridges": 43, "oxygens_on_one_Si": 11, "O_O_bonds": 0}, "structure_from_the_learned_potentials": {"cell_angstrom": [10.5, 10.5, 29.0], "elements": "O O Si O O Si O O O O Si Si O Si O O Si Si Si O Si O O O Si Si O O O O Si Si O O O O Si O O O O O Si O Si Si O Si O O O O Si O O O O O O O O Si O Si Si Si O O Si O O O O O Hf O O O O O O Hf Hf Hf Hf O Hf Hf O O O O O O O Hf O Hf O O O O O O Hf O Hf Hf O O Hf O Hf O O O O O Hf Hf Hf O O Hf O O O Hf O O O Hf Hf O O Hf O O O O Hf Hf O O O Rb Rb O O O Rb Rb Rb Rb Rb Rb", "tags": "100111001101111001110010100101000110100000010100001100010110011111110101211221212111122111112222212112211222112221221111111122221112212212112222111111111111", "positions_angstrom": [[8.602, 6.696, 11.887], [4.109, 6.675, 7.196], [1.584, 4.051, 7.719], [2.305, 7.586, 14.298], [6.715, 5.398, 11.023], [7.759, 5.284, 12.426], [2.352, 7.379, 5.443], [8.678, 5.124, 7.336], [4.308, 4.395, 10.373], [8.999, 3.514, 9.449], [1.629, 8.667, 6.164], [8.808, 8.018, 12.799], [10.263, 7.972, 13.506], [1.231, 9.692, 8.868], [7.488, 8.13, 13.78], [1.655, 8.47, 7.79], [7.398, 9.168, 8.252], [0.752, 7.875, 14.812], [8.981, 10.196, 10.563], [2.382, 3.378, 11.866], [3.836, 0.393, 6.021], [2.869, 3.189, 7.251], [0.256, 6.552, 15.61], [0.127, 3.354, 7.555], [9.426, 7.962, 19.536], [7.943, 5.652, 5.972], [7.91, 9.407, 5.152], [1.38, 0.687, 8.179], [6.96, 10.434, 7.332], [10.365, 9.726, 9.779], [5.672, 6.67, 7.616], [6.789, 10.482, 5.711], [5.194, 10.15, 5.471], [2.653, 9.91, 9.707], [4.933, 7.328, 14.612], [5.534, 3.272, 6.378], [3.747, 8.448, 14.226], [0.074, 8.82, 5.676], [6.182, 8.06, 8.312], [6.534, 6.389, 6.285], [7.602, 4.289, 5.1], [2.514, 9.981, 5.769], [3.943, 3.288, 6.022], [3.298, 2.017, 9.789], [9.007, 8.393, 5.878], [6.511, 6.943, 14.432], [3.984, 0.674, 7.627], [2.973, 6.073, 6.19], [8.116, 2.613, 7.003], [3.692, 1.853, 5.267], [8.25, 3.686, 11.953], [1.866, 4.226, 9.34], [9.042, 3.619, 7.851], [3.614, 4.779, 5.368], [7.008, 1.477, 5.067], [2.27, 3.072, 15.868], [8.846, 6.849, 5.325], [8.751, 5.135, 13.84], [6.547, 3.01, 10.007], [8.65, 8.45, 7.476], [5.913, 5.393, 8.584], [2.914, 0.829, 8.82], [8.639, 1.285, 10.778], [8.083, 2.835, 10.585], [2.918, 3.493, 10.4], [5.877, 4.536, 9.984], [8.878, 9.451, 11.99], [1.805, 6.376, 19.537], [7.038, 2.917, 5.837], [7.717, 9.61, 9.739], [1.665, 5.462, 6.941], [3.983, 9.144, 12.842], [0.508, 6.073, 23.927], [7.952, 8.129, 18.905], [1.774, 4.439, 19.92], [8.148, 7.814, 21.918], [5.428, 0.819, 22.113], [2.614, 3.779, 18.31], [8.192, 2.563, 23.872], [10.458, 8.216, 18.302], [0.502, 2.573, 23.932], [4.657, 9.338, 17.251], [8.58, 4.497, 19.528], [1.093, 9.673, 17.611], [3.335, 7.613, 19.725], [0.501, 9.576, 23.933], [6.9, 4.314, 23.5], [6.865, 6.973, 17.829], [9.55, 9.476, 20.311], [4.209, 5.832, 20.281], [4.107, 9.579, 20.23], [7.111, 3.154, 19.259], [8.148, 4.312, 21.914], [8.192, 9.559, 23.878], [5.427, 4.319, 22.11], [1.65, 7.824, 23.504], [0.177, 0.821, 22.116], [3.166, 0.872, 19.645], [2.898, 7.83, 21.917], [4.314, 2.545, 20.26], [7.199, 6.392, 15.781], [8.148, 0.811, 21.92], [5.427, 7.822, 22.112], [10.27, 0.982, 17.892], [3.953, 2.365, 16.801], [0.175, 7.824, 22.117], [4.312, 2.57, 22.399], [6.898, 7.814, 23.503], [9.978, 3.506, 16.136], [8.448, 5.412, 17.644], [1.648, 0.824, 23.507], [8.197, 6.058, 23.873], [9.563, 2.568, 22.401], [6.455, 8.831, 16.788], [5.751, 2.567, 23.927], [2.943, 9.575, 23.877], [4.905, 7.475, 18.298], [2.322, 1.077, 17.568], [5.405, 4.159, 19.417], [10.435, 0.926, 19.905], [9.221, 5.279, 15.777], [5.08, 3.91, 17.49], [0.091, 4.171, 18.787], [0.935, 2.797, 17.388], [2.899, 4.322, 21.914], [2.948, 6.074, 23.868], [2.946, 2.577, 23.875], [9.565, 6.068, 22.401], [2.77, 8.605, 17.89], [1.517, 2.187, 19.982], [6.767, 5.668, 19.46], [9.561, 9.571, 22.404], [6.897, 0.814, 23.504], [1.515, 10.137, 19.634], [5.755, 6.068, 23.924], [4.315, 6.071, 22.395], [9.391, 2.576, 20.354], [0.177, 4.319, 22.116], [9.501, 6.416, 20.211], [4.721, 0.716, 18.042], [1.653, 4.321, 23.502], [4.311, 9.571, 22.402], [5.75, 9.567, 23.93], [2.898, 0.828, 21.92], [4.914, 1.955, 15.223], [2.216, 1.041, 13.748], [4.134, 4.236, 13.77], [3.802, 9.495, 15.462], [0.742, 9.248, 15.636], [6.424, 5.729, 13.351], [2.863, 5.935, 16.69], [6.166, 0.272, 13.492], [4.386, 7.767, 10.643], [6.86, 0.091, 19.741], [0.534, 5.241, 12.136], [7.517, 1.994, 16.744]]}, "structure_after_r2SCAN": {"cell_angstrom": [10.5, 10.5, 29.0], "elements": "O O Si O O Si O O O O Si Si O Si O O Si Si Si O Si O O O Si Si O O O O Si Si O O O O Si O O O O O Si O Si Si O Si O O O O Si O O O O O O O O Si O Si Si Si O O Si O O O O O Hf O O O O O O Hf Hf Hf Hf O Hf Hf O O O O O O O Hf O Hf O O O O O O Hf O Hf Hf O O Hf O Hf O O O O O Hf Hf Hf O O Hf O O O Hf O O O Hf Hf O O Hf O O O O Hf Hf O O O Rb Rb O O O Rb Rb Rb Rb Rb Rb", "tags": "100111001101111001110010100101000110100000010100001100010110011111110101211221212111122111112222212112211222112221221111111122221112212212112222111111111111", "positions_angstrom": [[8.639, 6.733, 11.923], [4.109, 6.675, 7.196], [1.584, 4.051, 7.719], [2.262, 7.727, 14.341], [6.732, 5.442, 11.024], [7.768, 5.341, 12.467], [2.352, 7.379, 5.443], [8.678, 5.124, 7.336], [4.316, 4.409, 10.371], [8.994, 3.533, 9.44], [1.629, 8.667, 6.164], [8.807, 8.072, 12.825], [10.243, 8.1, 13.558], [1.248, 9.696, 8.88], [7.464, 8.186, 13.766], [1.655, 8.47, 7.79], [7.398, 9.168, 8.252], [0.72, 8.031, 14.882], [8.987, 10.228, 10.565], [2.368, 3.422, 11.864], [3.836, 0.393, 6.021], [2.869, 3.189, 7.251], [0.219, 6.691, 15.65], [0.127, 3.354, 7.555], [9.369, 8.211, 19.589], [7.943, 5.652, 5.972], [7.91, 9.407, 5.152], [1.396, 0.688, 8.184], [6.96, 10.434, 7.332], [10.374, 9.741, 9.777], [5.672, 6.67, 7.616], [6.789, 10.482, 5.711], [5.194, 10.15, 5.471], [2.676, 9.908, 9.705], [4.892, 7.437, 14.55], [5.534, 3.272, 6.378], [3.702, 8.586, 14.264], [0.074, 8.82, 5.676], [6.182, 8.06, 8.312], [6.534, 6.389, 6.285], [7.602, 4.289, 5.1], [2.514, 9.981, 5.769], [3.943, 3.288, 6.022], [3.299, 2.04, 9.784], [9.007, 8.393, 5.878], [6.465, 7.02, 14.43], [3.984, 0.674, 7.627], [2.973, 6.073, 6.19], [8.116, 2.613, 7.003], [3.692, 1.853, 5.267], [8.277, 3.748, 11.966], [1.88, 4.234, 9.321], [9.042, 3.619, 7.851], [3.614, 4.779, 5.368], [7.008, 1.477, 5.067], [2.234, 3.312, 15.952], [8.846, 6.849, 5.325], [8.693, 5.205, 13.906], [6.564, 3.039, 10.032], [8.65, 8.45, 7.476], [5.913, 5.393, 8.584], [2.924, 0.834, 8.838], [8.665, 1.322, 10.771], [8.1, 2.878, 10.612], [2.917, 3.523, 10.404], [5.888, 4.559, 10.008], [8.865, 9.482, 11.978], [1.754, 6.639, 19.606], [7.038, 2.917, 5.837], [7.733, 9.641, 9.72], [1.665, 5.462, 6.941], [3.925, 9.329, 12.898], [0.458, 6.328, 23.991], [7.905, 8.376, 18.921], [1.753, 4.709, 20.006], [8.098, 8.069, 21.982], [5.377, 1.074, 22.177], [2.6, 4.046, 18.394], [8.142, 2.817, 23.936], [10.41, 8.457, 18.357], [0.452, 2.828, 23.996], [4.624, 9.543, 17.334], [8.544, 4.735, 19.619], [1.048, 9.904, 17.685], [3.29, 7.858, 19.804], [0.45, 9.83, 23.997], [6.85, 4.568, 23.564], [6.825, 7.187, 17.877], [9.495, 9.716, 20.362], [4.154, 6.068, 20.332], [4.068, 9.828, 20.286], [7.064, 3.402, 19.341], [8.098, 4.566, 21.978], [8.142, 9.814, 23.942], [5.377, 4.573, 22.174], [1.6, 8.079, 23.568], [0.127, 1.076, 22.18], [3.131, 1.114, 19.721], [2.848, 8.085, 21.981], [4.264, 2.792, 20.315], [7.111, 6.511, 15.809], [8.098, 1.065, 21.984], [5.377, 8.077, 22.176], [10.238, 1.202, 17.959], [3.922, 2.604, 16.884], [0.125, 8.078, 22.181], [4.262, 2.824, 22.463], [6.848, 8.069, 23.567], [9.924, 3.702, 16.236], [8.42, 5.661, 17.713], [1.598, 1.078, 23.571], [8.147, 6.313, 23.937], [9.513, 2.823, 22.465], [6.394, 9.026, 16.765], [5.701, 2.822, 23.991], [2.893, 9.83, 23.941], [4.882, 7.721, 18.374], [2.294, 1.318, 17.635], [5.355, 4.403, 19.485], [10.391, 1.166, 19.982], [9.161, 5.446, 15.865], [5.071, 4.15, 17.546], [0.065, 4.423, 18.862], [0.912, 3.033, 17.504], [2.848, 4.576, 21.978], [2.898, 6.328, 23.932], [2.896, 2.832, 23.94], [9.515, 6.322, 22.465], [2.729, 8.841, 17.958], [1.469, 2.433, 19.999], [6.722, 5.91, 19.512], [9.511, 9.825, 22.468], [6.847, 1.068, 23.568], [1.473, 10.374, 19.692], [5.704, 6.322, 23.988], [4.265, 6.325, 22.459], [9.353, 2.818, 20.405], [0.127, 4.573, 22.18], [9.442, 6.674, 20.264], [4.694, 0.946, 18.086], [1.603, 4.576, 23.566], [4.261, 9.826, 22.466], [5.7, 9.822, 23.994], [2.848, 1.082, 21.984], [4.846, 2.161, 15.294], [2.234, 1.176, 13.88], [4.109, 4.34, 13.806], [3.791, 9.603, 15.518], [0.713, 9.409, 15.693], [6.395, 5.816, 13.332], [2.852, 6.17, 16.773], [6.194, 0.266, 13.973], [4.696, 7.858, 10.888], [6.822, 0.346, 19.82], [0.613, 5.272, 12.575], [7.499, 2.2, 16.899]]}, "run_times": ["melt and quench of 2 cells with the learned potential PET-MAD, 64 runs (156 atoms): 2,021 to 5,232 s each on 4 vCPUs (AMD EPYC, Intel Xeon).", "r²SCAN relaxation, 121 runs (156 atoms): 140 to 1,164 s each on 16 vCPUs (AMD EPYC, Intel Xeon).", "HSE06 single point, 4 runs (156 atoms): 389 to 1,005 s each on 16 vCPUs (AMD EPYC, Intel Xeon)."]}